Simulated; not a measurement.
{"formula": "Li(O2)4", "space_group": "R-3m", "property": "a calculation that gave no result", "of": {"calculation": "a sum over the Fermi surface"}, "method": {"name": "a sum over the Fermi surface, for the crystal as relaxed in r²SCAN+rVV10", "program": "dft"}, "notes": ["The remaining notes are on the crystal's structure and ground state.", "r²SCAN+rVV10 can give a metal moments that are too large, or that the real one lacks, and can choose the wrong order."], "caution": "The crystal's structure or ground state is in some doubt; see the notes after the results.", "structure": {"cell": {"a": 5.662, "c": 11.28}, "sites": [["Li", "3a", 0, 0, 0], ["O", "6c", 0, 0, 0.4467], ["O", "18h", 0.1653, 0.8347, 0.7784]], "relaxed_in": "r²SCAN+rVV10", "starting_structure": "a calculated one from the Materials Project"}, "ground_state": {"method": "r²SCAN+rVV10", "program": "dft", "energy_above_hull_meV_per_atom": 44, "magnetic_order": "ferrimagnetic", "kind_of_order_is_decided_in_this_method": false}, "notes_on_the_results": {"notes": ["The sums over the Fermi surface didn't settle. Its pockets are too small for the densest k-meshes that were used.", "The remaining notes are on the crystal's structure and ground state.", "The crystal's relaxation began in space group P1 with 9 atoms in the primitive cell, and ended within 0.03 Å of the higher symmetry of space group R-3m.", "The crystal's strongest bonds, judged by their lengths, formed chains before its relaxation, and now form a three-dimensional network.", "Learned potentials relaxed some other structures of this formula and put them higher, and DFT didn't calculate them, so one may still be lower.", "The magnetic order is undecided, since the lowest states are too close to rank with confidence.", "The crystal's O₂ or O₃ groups have unpaired electrons, which r²SCAN+rVV10 spreads into a band. The superoxides of K, Rb and Cs are really insulators (Kováčik et al., 2012, arXiv:1206.1423), and this crystal may well be one too."]}, "run_times": {"this_calculation": ["r²SCAN+rVV10 single point with band energies, 19 runs (9 atoms, 392 k-points, spin-polarised): from 25 s (bands at 354 k-points) to 47 s (bands at 1,598 k-points) on 16 vCPUs (AMD EPYC), summing to 11 min.", "BoltzTraP2, band interpolation and Boltzmann transport, 3 runs (9 atoms, 3 bands): from 5 s (354 irreducible k-points) to 44 s (2,690 irreducible k-points) on 4 vCPUs (AMD EPYC), summing to 57 s.", "BoltzTraP2, band interpolation and Boltzmann transport, 2 runs (9 atoms, 3 bands): 4.0 min (7,671 irreducible k-points) and 9.7 min (15,980 irreducible k-points) on 32 vCPUs (AMD EPYC).", "Together these used 10 vCPU-hours."]}}